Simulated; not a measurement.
{"formula": "LiNi2Br6", "space_group": "C2/m", "property": "relaxed structure and formation energy", "method": {"name": "r²SCAN+U+rVV10 (U = 2.4 eV on Ni)", "program": "dft", "known_error": "On oxides and halides with a U in our tests, it missed measured formation enthalpies by 0.03 eV per atom and volumes by 2% on average. Its competing phases and elements may have used any of our builds. Put on one zero, their energies agreed within 0.13 meV per atom in nine of ten, but about one magnetic run in fifty ended in another state."}, "notes": ["A learned potential took the relaxation's first steps, and DFT finished it. No distortion of lower symmetry was looked for, except any that an order of spins or orbitals brings, so the crystal may be unstable against one.", "The hull is built from a list of measured and predicted phases of these elements, in the same method. Most of those were relaxed by a learned potential and then loosely by DFT, which in a few left the potential's cell as it was.", "The energies of the metals with a U, and of O₂, F₂ and Cl₂, each have a shift that is fitted to measured formation enthalpies.", "The states at the Fermi level are averaged over about 0.1 eV.", "A label such as Br1 counts that element's sites, in the structure's order.", "The formation energy is relative to bcc Li, Ni's fitted energy and solid Br₂.", "Our list of phases has no other structure of this formula, so none was compared.", "r²SCAN+U+rVV10 can choose the wrong magnetic order, or give one to a crystal that really has none."], "caution": "Some of these results are doubtful; see the notes after them.", "values": {"formation_energy_eV_per_atom": -0.748, "energy_above_hull_meV_per_atom": 81, "band_gap_eV": 0.0, "states_at_fermi_level_per_eV_per_atom": 0.6, "unenhanced_sommerfeld_coefficient_mJ_per_K2_per_mol_of_atoms": 1.4, "density_g_per_cm3": 4.77, "volume_Å3_per_atom": 23.35, "magnetic_order": "ferromagnetic", "kind_of_order_is_decided_in_this_method": true, "net_moment_μB_per_formula_unit": 3.06, "dimensions_of_bonding": 2, "is_polar": false, "nearest_neighbours_Å": {"Ni–Br": 2.48, "Li–Br": 2.61}, "neighbours": {"Li": "6 Br (2 at 2.61 and 4 at 2.69 Å) [LiBr₆ octahedron, angles 85 to 95°]", "Ni": "6 Br at 2.48 to 2.56 Å [NiBr₆ octahedron]", "Br1": "2 Ni at 2.52 Å and 1 Li at 2.61 Å", "Br2": "3 Ni (1 at 2.54 and 2 at 2.56 Å)", "Br3": "1 Ni at 2.48 Å and 2 Li at 2.69 Å"}, "shortest_distances_of_other_pairs_Å": {"Li–Li": 3.63, "Ni–Ni": 3.63, "Li–Ni": 3.7}, "lowest_mixture_of_other_formulas": [{"formula": "NiBr2", "space_group": "R-3m", "share_of_atoms": 0.667, "formation_energy_eV_per_atom": -0.666, "structure_is_from": "the Materials Project"}, {"formula": "LiBr", "space_group": "Fm-3m", "share_of_atoms": 0.222, "formation_energy_eV_per_atom": -1.736, "structure_is_from": "the Materials Project"}, {"formula": "Br2", "share_of_atoms": 0.111}], "energy_above_that_mixture_meV_per_atom": 81}, "structure": {"cell": {"a": 12.283, "b": 3.633, "c": 10.209, "beta": 112.72}, "sites": [["Li", "2a", 0, 0, 0], ["Ni", "4i", 0.3314, 0, 0.6674], ["Br", "4i", 0.014, 0, 0.2619], ["Br", "4i", 0.3273, 0, 0.4171], ["Br", "4i", 0.3253, 0, 0.9071]], "relaxed_in": "r²SCAN+U+rVV10 (U = 2.4 eV on Ni)", "before_relaxation": {"source": "a calculated one from the Alexandria database", "space_group": "C2/m", "cell": {"a": 13.526, "b": 3.721, "c": 10.71, "beta": 118.18}, "sites": [["Li", "2a", 0, 0, 0], ["Ni", "4i", 0.3368, 0, 0.6663], ["Br", "4i", 0.0213, 0, 0.2642], ["Br", "4i", 0.3128, 0, 0.423], ["Br", "4i", 0.3384, 0, 0.892]]}}, "notes_on_the_results": {"notes": ["Through its 6 Br, Li shares edges with 2 Li and 4 Ni. Through its 6 Br, Ni shares edges with 2 Li and 4 Ni.", "The strongest bonds, judged by their lengths, form layers, and the shortest contact between those is Br–Br at 3.61 Å.", "Occupations of the d shells' natural orbitals, out of 1 for each spin, with U = 2.4 eV on Ni: Ni, majority 1.00 × 3, 0.99, 0.97 and minority 1.00 × 3, 0.24, 0.21.", "The electrons with a U may settle in several states, and this is the lowest that a search found in this cell.", "The crystal comes out as a metal with its U, which suits insulators: a U favours moments, and an order of charges or orbitals that would open a gap can be missed."]}, "run_times": {"relaxation_and_ground_state": ["The learned potential PET-OMat, first guess at the structure, which DFT may not use (9 atoms): 7 s on 4 vCPUs (AMD EPYC).", "r²SCAN+U+rVV10 single point, 5 runs (9 atoms): from 8 s (25 k-points, spin-polarised, light settings) to 48 s (54 k-points, spin-polarised) on 4 vCPUs (Intel Xeon), summing to 97 s.", "r²SCAN+U+rVV10 single point, 22 runs (spin-polarised, light settings): from 5 s (9 atoms, 144 k-points) to 62 s (36 atoms, 48 k-points) on 16 vCPUs, summing to 6.3 min.", "r²SCAN+U+rVV10 search for the lowest filling of the orbitals, 2 runs (9 atoms, 16 k-points, spin-polarised, light settings): 25 to 27 s each on 4 vCPUs (Intel Xeon).", "r²SCAN+U+rVV10 relaxation, 10 runs (spin-polarised): from 31 s (18 atoms, 84 k-points, 10 steps) to 7.8 min (36 atoms, 150 k-points, 6 steps) on 16 vCPUs, summing to 17 min.", "r²SCAN+U+rVV10 single point with band energies, 2 runs (9 atoms, 600 k-points, spin-polarised): 21 s (bands at 282 k-points) and 28 s (bands at 40 k-points) on 16 vCPUs.", "Together these used 6.6 vCPU-hours."]}}